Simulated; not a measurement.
{"formula": "LaBO3", "space_group": "P2_1/m", "property": "point defect", "of": {"defect": "B vacancy"}, "method": {"name": "r²SCAN supercell at one k-point, searched from several starting structures in PBEsol, corrected for its size, and set against HSE06's band edges", "program": "VASP 6.6.1, with our DFT code for the band edges and the permittivity, and pydefect 0.10.1 for the correction"}, "notes": ["Charges from +3 to −3 were calculated, in a supercell of 60 atoms whose images lie 10.0 Å apart. There, at one mean-value k-point, away from Γ, VASP relaxed 41 defect structures with PBEsol, and then, with r²SCAN, the best at each charge that the defect held. A relaxation stops, often at its first step in the second functional, once it is predicted to gain under 4 meV more in the first or 8 meV in the second, and that gain is counted. One that runs out of steps may have up to 50 meV left. The size correction (after Kumagai and Oba) uses a static permittivity of 11.9 to 17.5 by axis.", "Only the nearest neighbours are listed, so longer bonds may be left out.", "The remaining notes are on the crystal's structure and ground state.", "A real form can lie above another if it is made at high pressure or temperature. DFT can also misrank two forms, as r²SCAN puts rutile above anatase, and hcp Co above bcc.", "The gap in r²SCAN is typically 20 to 30% too narrow, by our tests."], "caution": "Some of these results are doubtful; see the notes after them.", "values": {"stable_charges": null, "transition_levels": null, "formation_energy_with_fermi_level_at_valence_band_top_eV": null, "formation_energy_with_fermi_level_in_mid_gap_eV": null}, "structure": {"cell": {"a": 4.188, "b": 5.09, "c": 6.339, "beta": 107.87}, "sites": [["La", "2e", 0.12, 0.25, 0.2756], ["B", "2e", 0.4974, 0.25, 0.753], ["O", "2e", 0.8264, 0.25, 0.8836], ["O", "4f", 0.3421, 0.0173, 0.6721]], "relaxed_in": "r²SCAN", "starting_structure": "a measured one from the Crystallography Open Database"}, "ground_state": {"method": "r²SCAN", "program": "our DFT code", "energy_above_hull_meV_per_atom": 16, "magnetic_order": "none"}, "notes_on_the_results": {"notes": ["The band edges are HSE06's, by our DFT code, 6.3 eV apart. Aligned by the mean electrostatic potential, HSE06's valence-band top lies 0.76 eV below r²SCAN's, and its conduction-band bottom 0.71 eV above r²SCAN's, whose gap is 4.78 eV with the supercell's settings. Unless it is said below, a deep level stays put while those edges move, so its depth changes by that edge's shift.", "The defect's levels aren't settled, since at a charge of −2 a run didn't finish or didn't settle.", "The study goes on without counting those runs of the defect, so none of the numbers below is settled. As the Fermi level rises through the gap, the defect's charge goes from +2 to +1, then −1, then −3. (+2/+1) lies 1.04 eV above the valence-band top and 5.22 eV below the conduction-band bottom. (+1/−1) lies 1.88 eV above the valence-band top and 4.38 eV below the conduction-band bottom. It takes more than one electron at once (negative U), and there the charge 0 lies 0.12 eV higher. (−1/−3) lies 2.37 eV above the valence-band top and 3.88 eV below the conduction-band bottom. It takes more than one electron at once (negative U), and there the charge −2 lies 0.62 eV higher.", "At a charge of −3, one O atom nearby moves 1.9 Å, and then has 1 B at 1.46 Å, while one other O atom moves 1.2 Å away from the site. At a charge of −1, one O atom nearby moves 2.6 Å, into the empty site, and then has 1 O at 1.49 Å, while one other O atom moves 1.8 Å away from the site. At a charge of +1, one O atom nearby moves 1.3 Å, into the empty site, and then has 2 O at 1.46 Å. At a charge of +2, with one unpaired electron and 94% of the atoms' spin on three O, one O atom nearby moves 1.3 Å, into the empty site, and then has 2 O at 1.35 Å.", "Formation energy, not settled: 0.35 eV with the Fermi level in mid-gap (0.20 eV at the valence-band top and −9.03 eV at the conduction-band bottom), under the conditions of growth that favour the defect most, with a chemical potential, counted from the element at 0 K, of −5.70 eV for B, in equilibrium with O₂ gas at 1000 K and 1 bar and solid La₂₆O₂₇(BO₃)₈ from the Materials Project. Under the conditions that favour it least, it costs 5.54 eV more. Where the energy is below zero, the defect would form until it had moved the Fermi level.", "At a charge of +1 the defect can capture an electron from the conduction-band bottom, which frees 4.26 eV. Its luminescence isn't settled, since its levels aren't, so these numbers are only for information. The atoms then move, by 6.1 amu^½ Å in mass-weighted distance, and give 3.33 eV to phonons, so the emission peaks at 0.93 eV. Of that relaxation, 0.42 eV is the correction for the cell's size, mostly for the ions' polarisation beyond it. The motion and its forces are only those within the cell. By the forces that set off that motion, the phonons' mean energy is 42 meV, and so the Huang–Rhys factor is 79. That makes the band 0.88 eV wide at half its height in the cold, and 1.08 eV at 300 K. The two states' parabolas cross 0.06 eV up, which is the classical barrier to capture without light. Any error in HSE06's gap passes into these energies. This capture is at the level (+1/0), 1.99 eV above the valence-band top and 4.26 eV below the conduction-band bottom. That isn't among the levels above, since the state at a charge of 0 misses being stable by 0.12 eV where it comes nearest. In that state, with one unpaired electron and 94% of the atoms' spin on two O, one O atom nearby moves 1.6 Å, into the empty site, and then has 1 O at 1.35 Å.", "At a charge of −2 at least one starting structure didn't settle, or rearranged the whole cell, and is left out. At a charge of −1 or above, the vacancy's holes can bond the anions around it in many ways. So further starting structures brought those anions together, or moved one towards the empty site. The most promising new structures, if any, were also relaxed in r²SCAN, and count where it finds them clearly lower. A still lower one isn't ruled out. Much of the conduction-band bottom lies on La, whose 4f levels r²SCAN misplaces, so the defect's levels are less sure than usual.", "The remaining notes are on the crystal's structure and ground state.", "The crystal lies 16 meV per atom above another structure of this formula, a measured one (COD 2208746) in space group Pnma."], "on_the_method": {"known_error": "This sort of defect wasn't checked systematically, but donors' levels deeper than 0.1 eV were 0.4 eV from measured ones on average, and anion vacancies' 0.6 eV; formation energies were 0.5 eV off for Schottky and Frenkel pairs, nearly all in halides, and a like calculation of neutral oxygen vacancies was 0.8 eV off."}}, "run_times": {"this_property": ["Our DFT code, r²SCAN single point (10 atoms, 72 k-points): 7 s on 4 vCPUs (AMD EPYC).", "Our DFT code, HSE06 single point with band energies (10 atoms, 40 k-points, bands at 3 k-points): 35 s on 16 vCPUs (AMD EPYC).", "Our DFT code, r²SCAN single point with band energies (10 atoms, 144 k-points, bands at 4 k-points): 9 s on 4 vCPUs (AMD EPYC).", "Our DFT code, r²SCAN DFPT Γ-point phonons, permittivity and Born charges with their ground state (10 atoms, 72 k-points, further k-points of its own for the field's response): 13 s on 16 vCPUs (AMD EPYC).", "pydefect, finite-size charge corrections, 44 runs: 1 to 3 s each on 4 vCPUs, summing to 96 s.", "Its runs, timed or not, include those on the perfect crystal, and any on an element, but not those behind its hull of competing phases."]}}